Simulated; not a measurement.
{"formula": "KPb2SbCl8", "space_group": "P2/m", "property": "relaxed structure and formation energy", "method": {"name": "r²SCAN+rVV10", "program": "dft"}, "notes": ["A learned potential took the relaxation's first steps, and DFT finished it. No distortion of lower symmetry was looked for, except any that an order of spins or orbitals brings, so the crystal may be unstable against one.", "The values with spin–orbit coupling rest on a further run, with no atom moved. All the others leave it out. In our tests on four compounds of Pb, formation energies lay 0.12 eV per atom below measured enthalpies on average without the coupling, and 0.03 below with it.", "The hull is built from a list of measured and predicted phases of these elements, in the same method. Most of those were relaxed by a learned potential and then loosely by DFT, which in a few left the potential's cell as it was.", "Without spin–orbit coupling, which lowers free atoms of Tl, Pb, Bi and Po, the cohesive energy is too high.", "A label such as Cl1 counts that element's sites, in the structure's order.", "The formation energy is relative to bcc K, fcc Pb, rhombohedral Sb and Cl₂ molecules.", "Our list of phases has no other structure of this formula, so none was compared.", "Without spin–orbit coupling, the gap in r²SCAN+rVV10 of a halide of Tl or Pb is typically about 10% too narrow.", "With spin–orbit coupling a gap in r²SCAN+rVV10 is usually too narrow, so it needn't be nearer the real one than the gap without."], "structure": {"cell": {"a": 6.482, "b": 8.695, "c": 6.632, "beta": 90.48}, "sites": [["K", "1a", 0, 0, 0], ["Pb", "2l", 0.5, 0.2493, 0.5], ["Sb", "1b", 0, 0.5, 0], ["Cl", "2m", 0.2599, 0, 0.6251], ["Cl", "2n", 0.2268, 0.5, 0.6649], ["Cl", "4o", 0.2464, 0.2809, 0.1418]], "relaxed_in": "r²SCAN+rVV10", "before_relaxation": {"source": "a calculated one from the Alexandria database", "space_group": "P2/m", "cell": {"a": 6.613, "b": 8.858, "c": 6.851, "beta": 90.82}, "sites": [["K", "1a", 0, 0, 0], ["Pb", "2l", 0.5, 0.2495, 0.5], ["Sb", "1b", 0, 0.5, 0], ["Cl", "2m", 0.2799, 0, 0.6422], ["Cl", "2n", 0.2452, 0.5, 0.6872], ["Cl", "4o", 0.2285, 0.2829, 0.1611]]}}, "values": {"formation_energy_eV_per_atom": -1.418, "energy_above_hull_meV_per_atom": 76, "cohesive_energy_eV_per_atom": 3.12, "band_gap_eV": 2.67, "gap_is_direct": false, "least_direct_gap_eV": 3.05, "density_g_per_cm3": 3.82, "volume_Å3_per_atom": 31.15, "magnetic_order": "none", "formation_energy_with_spin_orbit_eV_per_atom": -1.362, "band_gap_with_spin_orbit_eV": 2.17, "least_direct_gap_with_spin_orbit_eV": 2.56, "dimensions_of_bonding": 3, "is_polar": false, "nearest_neighbours_Å": {"Sb–Cl": 2.65, "Pb–Cl": 2.8, "K–Cl": 3.02}, "neighbours": {"K": "6 Cl (2 at 3.02 and 4 at 3.06 Å) [KCl₆ octahedron, angles 74 to 106°]", "Pb": "6 Cl (2 at 2.80, 2 at 2.89 and 2 at 3.02 Å) [PbCl₆ octahedron, angles 78 to 98°]", "Sb": "6 Cl (4 at 2.65 and 2 at 2.67 Å) [SbCl₆ octahedron]", "Cl1": "2 Pb at 2.80 Å and 1 K at 3.02 Å", "Cl2": "1 Sb at 2.67 Å and 2 Pb at 3.02 Å", "Cl3": "1 Sb at 2.65 Å, 1 Pb at 2.89 Å and 1 K at 3.06 Å"}, "lowest_mixture_of_other_formulas": [{"formula": "PbCl2", "space_group": "Pnma", "share_of_atoms": 0.5, "formation_energy_eV_per_atom": -1.464, "structure_is_from": "the Materials Project"}, {"formula": "K2SbCl5", "space_group": "P2_1/c", "share_of_atoms": 0.333, "formation_energy_eV_per_atom": -1.736, "structure_is_from": "the Materials Project"}, {"formula": "SbCl3", "space_group": "Pnma", "share_of_atoms": 0.167, "formation_energy_eV_per_atom": -1.099, "structure_is_from": "the Materials Project"}], "energy_above_that_mixture_meV_per_atom": 76}, "notes_on_the_results": {"notes": ["Through its 6 Cl, Pb shares edges with 2 Pb, and corners with 4 Sb. Through its 6 Cl, Sb shares corners with 8 Pb. That count leaves out K.", "No moments survive from a start with parallel spins.", "The band gap is indirect, from the zone-boundary point k = (0, 0.5, 0) to the zone-boundary point k = (0, 0, 0.5). The least direct gap lies at Γ. Here k is in the reciprocal axes of the conventional cell."], "on_the_method": {"known_error": "On compounds with a large volume per atom in our tests, it missed measured formation enthalpies by 0.06 eV per atom and volumes by 1.7% on average. Its competing phases and elements may have used any of our builds. Put on one zero, their energies agreed within 0.13 meV per atom in nine of ten, but about one magnetic run in fifty ended in another state."}}, "run_times": {"relaxation_and_ground_state": ["The learned potential PET-MAD, first guess at the structure, which DFT may not use (12 atoms): 14 s on 4 vCPUs (Intel Xeon).", "r²SCAN+rVV10 single point, 2 runs (12 atoms): 11 s (3×3×3 k-mesh) and 24 s (24 k-points, spin-polarised) on 4 vCPUs (Intel Xeon).", "r²SCAN+rVV10 single point (12 atoms, 96 k-points): 6 s on 16 vCPUs (Intel Xeon).", "r²SCAN+rVV10 relaxation (12 atoms, 24 k-points, 6 steps): 11 s on 16 vCPUs (Intel Xeon).", "r²SCAN+rVV10 single point with band energies, 2 runs (12 atoms, 36 k-points): 11 s (bands at 45 k-points) and 20 s (bands at 89 k-points) on 16 vCPUs (Intel Xeon).", "r²SCAN+rVV10 single point with band energies (12 atoms, 36 k-points, bands at 15 k-points): 21 s on 4 vCPUs (Intel Xeon).", "r²SCAN+rVV10+SOC single point with band energies, 2 runs (12 atoms, 3×3×3 k-mesh): 12 s (bands at 14 k-points) and 19 s (with a search for the band edges over many further k-points) on 16 vCPUs (Intel Xeon).", "Together these used 26 vCPU-minutes."]}}